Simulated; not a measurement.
{"title": "The resistivity that dilute Ar adds to Mo", "method": "Plane-wave PAW DFT in our DFT code, at 570 eV with a Fermi–Dirac smearing of 0.1 eV. In a small cell of 64 sites, r²SCAN relaxed each defect from one or more shaken starts with no symmetry, and the lowest end was searched for lower electronic and magnetic states in each functional but LAK, which is run without spin, and only where r²SCAN finds no moment. A moment that gains under 0.01 eV is dropped. That form, and up to two within 0.2 eV of it, were then relaxed with their symmetry held in a large cell of 216 sites at the crystal's own lattice, which chose between them. The resistivity is that of a lone defect in the infinite metal, to all orders in the large cell's self-consistent potential (on 3×3×3 k-points), and is averaged over its equivalent sites and orientations. One at.% is one defect for each 100 of the crystal's atoms. PBEsol, RPBE and LAK take the same structure, scaled to their own volume of the crystal. It's the cold, dilute limit, with no phonons, clusters or Kondo effect, and with no spin–orbit coupling unless that is named.", "our tests": "In our r²SCAN tests on about ten symmetric defects in six good metals, a denser mesh or a smearing of 0.04 eV changed the resistivity by at most 2%, and a cell of half the size by at most 4% (or 5% for one very weak scatterer). On 28 impurities' places, about twice as many fresh starts of the same kinds found nothing lower by more than about 0.01 eV, but other kinds of start often did. The functionals' spread is no bound on the error. Where H, B, C, N, O, F, P, S, Cl or Ar stands for a host atom, it was also searched from farther off that site. That found a lower form or pair at about one site in five, as their records say. Other guests had that search only in a few roomy hosts. About 600 of the searched sites also had a wider search in VASP, which led to a still lower form or pair at about 4% of them, so some of the rest probably have one too.", "lab check": "This method passed its lab check on elemental metals. The main method differed from the measured residual resistivities of 67 solutes and vacancies, in 12 elemental metals, by 30% on average, where our limit for passing is 35%. The 6 vacancies were off by a factor of 1.6 on average (5 too high), and the 12 solutes in cobalt by a factor of 1.6 on average (11 too low). The worst was a magnetic solute, too low by a factor of 4.9 in r²SCAN, but within a quarter in three other functionals. The main method differed from 6 less certain values, among them Ru's only two, by a factor of 2.3 on average. We found no measurement for Rh, Ir or a compound.", "host": {"formula": "Mo", "structure": "bcc", "space group": "Im-3m (229)", "a, b and c in r²SCAN, Å": [3.151, 3.151, 3.151]}, "defects": [{"defect": "Ar on the Mo site", "the added resistivity in the dilute limit, in µΩ·cm per at.%, as a mean over directions": {"r²SCAN": 8.57, "PBEsol": 7.46, "RPBE": 8.15, "LAK": 10.4}, "the methods' range, as % of their mean": 34, "that resistivity from the small cell, in r²SCAN": {"relaxed": 8.36, "with the host's atoms left on their sites": 8.05}, "the relaxed defect, in r²SCAN": {"nearest atoms' distances from it, Å (and those of their sites in the perfect crystal)": ["8 Mo at 2.78 (2.73)", "6 Mo at 3.21 (3.15)"], "largest move of a host atom, Å": 0.05, "swelling of the crystal at a fixed number of sites, Å³, from the stress": 3.7, "Bader charge, e": -0.3}, "search": {"starts": 2, "of which ended in this form": 2}, "doubts": ["Some of these results are doubtful; see the notes after them."], "notes_on_the_results": {"doubts": ["Its r²SCAN energy of formation is about 0.3 eV lower than in the small cell, and so may not have converged."]}}], "series": ["The resistivity of Ar in place of an atom in conductors for wiring", "The resistivity of foreign atoms on the Mo site of Mo"], "structures, in r²SCAN": {"crystal": {"primitive vectors, Å": [[-1.5755, 1.5755, 1.5755], [1.5755, -1.5755, 1.5755], [1.5755, 1.5755, -1.5755]], "atoms, Å": ["Mo 0 0 0"], "supercell, in primitive vectors": [[6, 0, 0], [0, 6, 0], [0, 0, 6]]}, "Ar on the Mo site": {"place in the crystal, Å": [0.0, 0.0, 0.0], "nearest atoms, from there": ["Ar 0 0 0", "Mo 1.603 1.603 -1.603", "Mo -1.603 -1.603 1.603", "Mo 1.603 -1.603 1.603", "Mo -1.603 1.603 -1.603", "Mo -1.603 1.603 1.603", "Mo 1.603 1.603 1.603", "Mo 1.603 -1.603 -1.603", "Mo -1.603 -1.603 -1.603", "Mo 3.205 0 0", "Mo -3.205 0 0", "Mo 0 3.205 0", "Mo 0 0 3.205", "Mo 0 -3.205 0", "Mo 0 0 -3.205", "Mo 0 -3.154 3.154", "Mo 0 3.154 -3.154", "Mo -3.154 0 3.154", "Mo 3.154 3.154 0", "Mo 3.154 0 3.154", "Mo -3.154 3.154 0", "Mo 0 3.154 3.154", "Mo 0 -3.154 -3.154", "Mo 3.154 0 -3.154", "Mo 3.154 -3.154 0", "Mo -3.154 0 -3.154", "Mo -3.154 -3.154 0"]}}, "run_times": ["r²SCAN relaxation of the perfect crystal in our DFT code (1 atoms): 5 s on 8 vCPUs (AMD EPYC).", "r²SCAN relaxations from several starts, without symmetry, in our DFT code (64 atoms): 1,227 s on 16 vCPUs (AMD EPYC).", "r²SCAN search for lower electronic states in our DFT code (64 atoms): 927 s on 16 vCPUs (AMD EPYC).", "PBEsol stresses of the perfect crystal, for its volume, in our DFT code (1 atoms): 10 s on 8 vCPUs (AMD EPYC).", "PBEsol search for lower electronic states in our DFT code (64 atoms): 139 s on 16 vCPUs (AMD EPYC).", "RPBE stresses of the perfect crystal, for its volume, in our DFT code (1 atoms): 6 s on 8 vCPUs (AMD EPYC).", "RPBE search for lower electronic states in our DFT code (64 atoms): 333 s on 16 vCPUs (Intel Xeon).", "r²SCAN relaxation in our DFT code (216 atoms): 189 s on 16 vCPUs (AMD EPYC).", "r²SCAN residual resistivity in our DFT code, 3 runs (64 to 216 atoms): 32 to 478 s each on 16 vCPUs (AMD EPYC).", "PBEsol residual resistivity in our DFT code (216 atoms): 295 s on 16 vCPUs (AMD EPYC).", "RPBE residual resistivity in our DFT code (216 atoms): 350 s on 16 vCPUs (AMD EPYC).", "LAK stresses of the perfect crystal, for its volume, in our DFT code (1 atoms): 7 s on 8 vCPUs (AMD EPYC).", "LAK residual resistivity in our DFT code (216 atoms): 357 s on 16 vCPUs (AMD EPYC).", "r²SCAN single point on the perfect supercell in our DFT code, 2 runs (64 to 216 atoms): 11 to 47 s each on 16 vCPUs (AMD EPYC).", "PBEsol single point on the perfect supercell in our DFT code (216 atoms): 40 s on 16 vCPUs (AMD EPYC).", "RPBE single point on the perfect supercell in our DFT code (216 atoms): 51 s on 16 vCPUs (AMD EPYC).", "r²SCAN stresses of the perfect crystal, for its volume, in our DFT code (1 atoms): 6 s on 8 vCPUs (AMD EPYC)."]}